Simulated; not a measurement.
{"formula": "Cu2SnS3", "space_group": "Cc", "property": "the optical frequencies, with the atoms that move in each", "method": {"name": "lattice dynamics at Γ, starting from the crystal as relaxed in r²SCAN", "program": "our DFT code", "run_in": "r²SCAN", "as_run": ["Our DFT code calculated the vibrations at Γ by perturbation theory in r²SCAN, for the relaxed crystal."], "in_general": "The harmonic frequencies at the zone centre of the primitive cell are calculated in the ground state's own method and magnetic order, for a metal or an insulator. They leave out the longitudinal shift, anharmonicity and the rest of the zone, so they can't show that a crystal is stable. Against 15 or more crystals' measurements, r²SCAN's and HSE06's highest frequency was typically 2 or 3% off, more if soft. Our DFT code gives the force constants, or VASP the forces on displaced atoms, from which our own scripts take them. The scripts impose the crystal's symmetry and the acoustic sum rule, and find the modes."}, "notes": ["Our DFT code calculated the vibrations at Γ by perturbation theory in r²SCAN, for the relaxed crystal."], "values": {"lowest_optical_vibration_at_Γ_in_cm⁻¹": 57, "highest_vibration_at_Γ_without_the_longitudinal_shift_in_cm⁻¹": 354}, "structure": {"cell": {"a": 6.642, "b": 11.502, "c": 6.665, "beta": 109.64}, "sites": [["Cu", "4a", 0, 0.0819, 0], ["Cu", "4a", 0.0098, 0.2477, 0.4995], ["Sn", "4a", 0.0211, 0.4072, 0.0168], ["S", "4a", 0.371, 0.0904, 0.1171], ["S", "4a", 0.3756, 0.2606, 0.6352], ["S", "4a", 0.4062, 0.4155, 0.1353]], "relaxed_in": "r²SCAN", "starting_structure": "a measured one from the Crystallography Open Database"}, "notes_on_the_results": {"notes": ["Optical vibrations at Γ in cm⁻¹, each with the element that has the largest share of its kinetic energy: 57 (50% Cu), 59 (52% Cu), 67 (77% Cu), 74 (63% Cu), 77 (50% Cu), 81 (66% Cu), 88 (64% Cu), 90 (68% Cu), 95 (53% Cu), 95 (56% Cu), 127 (70% Cu), 132 (48% Cu), 143 (81% Cu), 144 (89% Cu), 146 (75% Cu), 224 (80% S), 225 (81% S), 233 (73% S), 245 (78% S), 250 (80% S), 267 (82% S), 274 (87% S), 276 (97% S), 276 (95% S), 280 (91% S), 282 (92% S), 292 (89% S), 296 (87% S), 305 (98% S), 332 (87% S), 334 (88% S), 351 (80% S), 354 (81% S).", "Each element's frequency in cm⁻¹, if one of its atoms moved in every primitive cell, all in step, with the other atoms held, as a root mean square over sites and directions: Cu 126, Sn 161 and S 267. The root mean square of all the frequencies at Γ, with the three acoustic ones as zero, is 213 cm⁻¹."]}, "run_times": {"this_calculation": ["Our DFT code, r²SCAN DFPT Γ-point phonons with their ground state (12 atoms, 448 k-points): 3.1 h on 16 vCPUs (Intel Xeon)."]}}